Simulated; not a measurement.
{"formula": "Pr4N2Te3", "space_group": "Pnma", "property": "Bader charges", "method": {"name": "r²SCAN+rVV10, with Bader's analysis of the density", "program": "our DFT code", "known_error": "In our tests on ten compounds of lanthanides with 4f in the core, our DFT code's charge on the lanthanide was 0.03 to 0.08 e higher than VASP's, and no other element's differed by more."}, "notes": ["Sites are numbered by element in the order of the structure's list, and are given only where an element's atoms differ by 0.05 e or more.", "A Bader charge is not an oxidation state: in a salt it's usually smaller, and in an alloy it also counts how the atoms share the space.", "Our own script averages the atoms' charges, and gives any maximum of the density on a bond between two like atoms of a non-metal or metalloid to those atoms.", "The values leave out spin–orbit coupling.", "The remaining notes are on the crystal's structure and ground state.", "Pr is calculated as trivalent, with its 4f electrons held in the core, so their moment and levels are left out. Its PAW file is pslibrary's, regenerated with an added f projector that was set by agreement with VASP.", "Without spin–orbit coupling, a narrow gap in r²SCAN+rVV10 of a compound of Sb, Te, Hg or Tl can be too wide as well as too narrow.", "The ground state's values with spin–orbit coupling are our DFT code's without it, plus the changes that VASP finds in r²SCAN, since our DFT code can't add it with our PAW files that hold 4f electrons in the core."], "caution": "The crystal's structure or ground state is in some doubt; see the notes after the results.", "values": {"mean_charges_e": {"Pr": 1.83, "N": -1.73, "Te": -1.28}, "charges_of_unlike_sites_e": {"Pr1": 1.78, "Pr2": 1.83, "Pr3": 1.86}, "mean_basin_volumes_Å3": {"Pr": 21.5, "N": 17.3, "Te": 43.4}}, "structure": {"cell": {"a": 7.423, "b": 11.815, "c": 11.445}, "sites": [["Pr", "4c", 0.0918, 0.25, 0.1602], ["Pr", "4c", 0.2263, 0.25, 0.5304], ["Pr", "8d", 0.147, 0.0502, 0.8898], ["N", "8d", 0.0534, 0.622, 0.9669], ["Te", "4c", 0.4175, 0.25, 0.7732], ["Te", "8d", 0.0661, 0.5788, 0.6354]], "relaxed_in": "r²SCAN+rVV10", "starting_structure": "a calculated one from the Materials Project"}, "ground_state": {"method": "r²SCAN+rVV10", "program": "our DFT code", "energy_above_hull_meV_per_atom": 0, "magnetic_order_without_4f_moments": "none"}, "notes_on_the_results": {"notes": ["The remaining notes are on the crystal's structure and ground state.", "Learned potentials relaxed some other structures of this formula and put them higher, and DFT didn't calculate them, so one may still be lower."]}, "run_times": {"this_property": ["Our DFT code, r²SCAN+rVV10 single point with Bader charges (36 atoms, 54 k-points): 57 s on 16 vCPUs (AMD EPYC)."]}}